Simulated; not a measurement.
{"formula": "Ti2AlN", "space_group": "P6_3/mmc", "property": "sound speeds, the Debye temperature, and rough estimates of the thermal conductivity", "method": {"name": "Christoffel's equation for sound, starting from the crystal as relaxed in SCAN", "program": "VASP 6.6.1", "run_in": "SCAN", "by_quantity": ["Debye temperature, longitudinal speed of sound, transverse speed of sound: SCAN, from the elastic constants"], "in_general": "The elastic constants, from strained cells in the ground state's own method, give the speeds and the Debye temperature. Cahill's model gives the conductivity of a glass, and Slack's formula a rough one for the crystal, with no scattering calculated and the anharmonicity guessed from Poisson's ratio. In our test on 51 measured crystals, with r²SCAN's elastic constants, Slack's was typically off by a factor of 2.6, either way. The ground state's own program gives the stresses. Our own scripts fit the elastic constants to them, and apply the published formulas."}, "structure": {"cell": {"a": 2.974, "c": 13.574}, "sites": [["Ti", "4f", "1/3", "2/3", 0.5856], ["Al", "2c", "1/3", "2/3", 0.25], ["N", "2a", 0, 0, 0]], "relaxed_in": "SCAN", "starting_structure": "a calculated one from the Materials Project"}, "values": {"longitudinal_sound_speed_of_a_polycrystal_in_km/s": 8.85, "shear_sound_speed_of_a_polycrystal_in_km/s": 5.46, "Debye_mean_of_the_sound_speeds_in_km/s": 6.02, "highest_sound_speed_in_any_direction_in_km/s": 8.96, "lowest_sound_speed_in_any_direction_in_km/s": 5.12, "acoustic_impedance_of_a_polycrystal_in_MRayl": 38.6, "Debye_temperature_from_the_elastic_constants_in_K": 762, "least_lattice_thermal_conductivity_at_300_K_by_Cahill's_model_in_W/(m_K)": 1.43, "lattice_thermal_conductivity_at_300_K_by_Slack's_formula_in_W/(m_K)": null}, "notes_on_the_results": {"notes": ["Sound, from the elastic constants by VASP's SCAN: in a polycrystal 8.85 km/s lengthwise and 5.46 in shear, from a bulk modulus of 168 GPa, a shear modulus of 130 GPa and a density of 4.37 g/cm³. Its acoustic impedance is 38.6 MRayl.", "The three waves' speeds in km/s are 8.86, 5.62 and 5.56 along a; 8.36, 5.62 and 5.62 along c. Over all directions they range from 5.12 to 8.96.", "Debye temperature: 762 K, from a mean speed of 6.02 km/s, which is over the single crystal's directions and weights the slowest waves most.", "Cahill's model gives 1.43 W/(m K) at 300 K for the conductivity that its lattice would have as a glass, which is roughly the least that it could have.", "In SCAN it is a metal, whose electrons carry and scatter heat, so Slack's estimate is left out."]}, "run_times": {"this_calculation": ["The learned potential PET-OMat, finite-difference Hessian to precondition DFT's relaxation, 4 runs (8 atoms): 9 to 10 s each on 4 vCPUs (AMD EPYC), summing to 39 s.", "VASP, SCAN relaxation in a fixed cell for the elastic constants, 2 runs (8 atoms, 2,645 k-points, 3 steps): 7.3 to 12 min each on 16 vCPUs (AMD EPYC).", "VASP, SCAN relaxation in a fixed cell for the elastic constants, 2 runs (8 atoms, 2,645 k-points, 3 steps): 23 to 32 min each on 32 vCPUs.", "Together these used 34 vCPU-hours."]}}